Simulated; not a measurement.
{"formula": "TeO2", "space_group": "P4_12_12", "property": "the gap's shift by zero-point motion and by warming, and its slope", "method": {"name": "the gap with temperature, starting from the crystal as relaxed in r²SCAN", "program": "VASP 6.6.1; our DFT code; the learned potential PET-OMAD; the learned potential PET-MAD; the learned potential PET-OMat", "settings": {"functional": "r2SCAN"}, "run_in": "r²SCAN", "by_quantity": ["band gap: r²SCAN's gap plus its shift to 300 K, by r²SCAN's harmonic phonons, and in part a learned potential's expansion of a structure that it relaxed and DFT didn't", "slope of the gap with temperature, zero-point shift of the gap: r²SCAN's harmonic phonons, and in part a learned potential's expansion of a structure that it relaxed and DFT didn't"], "in_general": "Second-order perturbation theory (Allen, Heine and Cardona, non-adiabatic) shifts the ground state's band edges by PBEsol's or r²SCAN's harmonic phonons, corrected for long polar waves. Thermal expansion comes from a learned potential, which relaxes the crystal itself, and its effect from the ground state's method. Anharmonicity, spin–orbit coupling and excitons are omitted. PBE's zero-point shifts mostly lie within 25% of measured ones (Miglio and others, 2020), and slopes are usually too gentle. A run that names no functional takes r²SCAN where the tool allows that for the crystal, and otherwise PBEsol. In our tests on 15 crystals, r²SCAN's zero-point shifts were 40% over measured ones at the median. PBEsol's shifts are ABINIT's or Quantum ESPRESSO 7.5's, with our own pseudopotentials. r²SCAN's are VASP's, from displaced supercells. Our scripts join the sums and work out α, the expansion, supercells' force constants and, outside ABINIT, the longest waves."}, "caution": "Some of these results are doubtful; see the notes after them.", "values": {"zero-point_shift_of_the_gap_with_r²SCAN's_phonons_in_meV": -420, "shift_of_the_gap_at_300_K_from_the_static_crystal's_with_r²SCAN's_phonons_in_meV": -574, "change_of_the_gap_with_temperature_near_300_K_with_r²SCAN's_phonons_in_meV/K": -0.825, "change_of_the_gap_with_temperature_near_300_K_at_a_fixed_lattice_with_r²SCAN's_phonons_in_meV/K": -0.797, "zero-point_shift_of_the_gap_at_a_fixed_lattice_with_r²SCAN's_phonons_in_meV": -413, "shift_of_the_gap_at_300_K_at_a_fixed_lattice_with_r²SCAN's_phonons_in_meV": -562, "band_gap_at_300_K_with_r²SCAN's_phonons_in_eV": 2.85, "Fröhlich_coupling_α_of_the_more_strongly_coupled_carrier_with_r²SCAN's_phonons": 3.8}, "structure": {"cell": {"a": 4.845, "c": 7.7}, "sites": [["Te", "4a", 0.0299, 0.0299, 0], ["O", "8b", 0.1392, 0.2618, 0.1841]], "relaxed_in": "r²SCAN", "starting_structure": "a measured one from the Crystallography Open Database"}, "notes_on_the_results": {"notes": ["The gap with temperature, by the non-adiabatic theory of Allen, Heine and Cardona in VASP, with r²SCAN's electrons and harmonic phonons in the ground state's own cell. Between the ground state's band edges this calculation has a gap of 3.40 eV.", "At a fixed lattice, zero-point motion moves the valence edge (at a point near k = (0.33, 0, 0)) by +230 meV and the conduction edge (at a point near k = (0.24, 0.24, 0)) by −183, and so the gap by −413. At 300 K these are +307, −255 and −562 meV.", "For comparison, the long-range field of polar phonons alone would bind a hole by 220 meV (α = 3.8, with ⟨√m⟩² = 2.5 electron masses), and an electron by 144 meV (α = 2.5, with ⟨√m⟩² = 1.1 electron masses). That is Fröhlich's αħω, with ε∞ = 5.0, ε₀ = 20.5 and a mean polar phonon of 58 meV. The Born charges and ε∞ are by perturbation theory in our DFT code, with r²SCAN.", "The phonons' mean energy is 40 meV. The atoms' root mean square displacements along one axis at 0 and 300 K are, in pm: O 6.3 and 11.3; Te 3.4 and 8.5.", "The thermal expansion is by the quasi-harmonic approximation to first order, in the learned potential PET-OMAD, on a structure that the potential relaxed and DFT didn't. Put on the ground state's own cell, it changes the volume by +0.58% at 0 K and +1.20% at 300 K, by which temperature it has changed a by +0.59% and c by +0.01%. In r²SCAN that moves the gap by −7 and −12 meV, with a slope of −0.028 meV/K near 300 K. A second learned potential, PET-OMat, gives its own expansion, likewise of a structure that it relaxed, by which the gap in r²SCAN moves by −11 and −27 meV, with a slope of −0.083 meV/K. Such potentials' expansions are typically 10 to 20% off measurement, and they often err on which axis expands more.", "In all, the gap lies −420 meV from the static crystal's at 0 K, and −574 meV at 300 K. Near 300 K it changes by −0.825 meV/K: −0.797 by vibrations and −0.028 by expansion. With r²SCAN's static gap of 3.43 eV, that leaves 2.85 eV at 300 K.", "The phonons were calculated in one supercell, of 96 atoms and with one wave vector for its electrons, and interpolated to a mesh of 16×16×10, with a correction for longer polar waves. Halving that mesh moves the shifts at 0 and 300 K by 9 and 3 meV, and the slope by 0.02 meV/K. The sum's broadening, of 20 meV, makes the polar phonons' part of the slope a tenth or two too steep. The interpolation has the atoms' dipoles but not their quadrupoles, which overstates the piezoelectric coupling to sound, and can steepen the gap's fall by a few hundredths of a meV/K. Spin–orbit coupling is left out, which with Te can change an edge and its shift."], "on_the_method": {"caveats": ["A second learned potential, PET-OMat, gives its own expansion, likewise of a structure that it relaxed, by which the gap in r²SCAN moves by −11 and −27 meV, with a slope of −0.083 meV/K. Such potentials' expansions are typically 10 to 20% off measurement, and they often err on which axis expands more."]}}, "run_times": {"this_calculation": ["Our DFT code, r²SCAN single point, 8 runs (12 atoms): from 6 s (75 k-points) to 20 s (216 k-points) on 4 vCPUs, summing to 2.2 min.", "Our DFT code, r²SCAN DFPT permittivity and Born charges with their ground state (12 atoms, 75 k-points, 144-point k-mesh for the field's response in a reduced basis): 63 s on 16 vCPUs (Intel Xeon).", "The learned potential PET-OMAD, relaxation, and quasi-harmonic phonons in supercells (12-atom unit cell): 2.3 min on 4 vCPUs (Intel Xeon).", "Our DFT code, r²SCAN single point with band energies, 8 runs (12 atoms, 75 k-points): from 5 s (bands at 1 k-point) to 30 s (bands at 38 k-points) on 4 vCPUs, summing to 3.0 min.", "The learned potential PET-MAD, relaxation, and quasi-harmonic phonons in supercells (12-atom unit cell): 82 s on 4 vCPUs (Intel Xeon).", "The learned potential PET-OMat, relaxation, and quasi-harmonic phonons in supercells (12-atom unit cell): 1.9 min on 4 vCPUs (Intel Xeon)."]}}